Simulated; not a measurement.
{"formula": "Cs2MnSnTe4", "space_group": "Fddd", "property": "infrared spectrum", "method": {"name": "r²SCAN+rVV10, from the harmonic vibrations at Γ and the Born charges, with those charges from Berry phases, and with the electronic permittivity in PBEsol+U (U = 3.9 eV on Mn)", "program": "dft", "known_error": "In our tests of r²SCAN on 200 measured infrared and Raman lines of 41 crystals, half of the frequencies were within 1.6% and nine in ten within 7%, soft ones worst, but no intensity was compared with a measurement; none of those tests was on a magnet."}, "notes": ["By symmetry, the optical modes are 4Ag + 6B1g + 7B2g + 7B3g, seen in Raman spectra alone; 5B1u + 6B2u + 6B3u, seen in infrared spectra alone; and 4Au, seen in neither.", "Only a few kinds of bond are examined in naming a mode's motion, so it may also stretch others.", "The magnetic order has less symmetry than the atoms, and the modes are averaged over its domains, so any splitting that it causes is left out.", "The lines are at their harmonic, transverse frequencies. Stability away from Γ wasn't calculated. Intensities are areas, averaged over directions and for a mole of the formula as it's written. A relative one has the largest as 100, and is null where symmetry forbids the line. Brackets give the direction of the field that is absorbed. Only the main shares of the kinetic energy are given.", "The values leave out spin–orbit coupling.", "The remaining notes are on the crystal's structure and ground state.", "Without a U, the gap in r²SCAN+rVV10 of a compound with moments on an open d shell can be several times too narrow.", "r²SCAN+rVV10 can choose the wrong magnetic order, or give one to a crystal that really has none."], "caution": "Some of these results are doubtful; see the notes after them.", "values": {"infrared_active_lines": 17, "strongest_line_cm-1": 162, "its_intensity_km_per_mol": 369, "total_intensity_km_per_mol": 681, "highest_polar_longitudinal_frequency_cm-1": 209, "lines": [{"frequency_cm-1": 20, "symmetry": "B2g", "relative_intensity": null, "raman_active": true, "kinetic_energy": "Te 57%, Cs 20%"}, {"frequency_cm-1": 24, "symmetry": "B3g", "relative_intensity": null, "raman_active": true, "kinetic_energy": "Te 55%, Cs 32%"}, {"frequency_cm-1": 30, "symmetry": "B3g", "relative_intensity": null, "raman_active": true, "kinetic_energy": "Te 52%, Cs 40%"}, {"frequency_cm-1": 36, "symmetry": "B3u (∥ a)", "relative_intensity": 1, "raman_active": false, "kinetic_energy": "Te 64%, Cs 34%"}, {"frequency_cm-1": 39, "symmetry": "B1g", "relative_intensity": null, "raman_active": true, "kinetic_energy": "Te 66%, Sn 16%, Mn 16%"}, {"frequency_cm-1": 42, "symmetry": "B2u (∥ b)", "relative_intensity": 0, "raman_active": false, "kinetic_energy": "Cs 81%, Te 17%"}, {"frequency_cm-1": 43, "symmetry": "B3u (∥ a)", "relative_intensity": 0, "raman_active": false, "kinetic_energy": "Cs 82%, Te 18%"}, {"frequency_cm-1": 44, "symmetry": "Ag", "relative_intensity": null, "raman_active": true, "kinetic_energy": "Cs 61%, Te 39%"}, {"frequency_cm-1": 46, "symmetry": "B2g", "relative_intensity": null, "raman_active": true, "kinetic_energy": "Cs 93%"}, {"frequency_cm-1": 48, "symmetry": "B3g", "relative_intensity": null, "raman_active": true, "kinetic_energy": "Cs 74%, Te 18%"}, {"frequency_cm-1": 48, "symmetry": "B1u (∥ c)", "relative_intensity": 3, "raman_active": false, "kinetic_energy": "Te 59%, Cs 26%"}, {"frequency_cm-1": 48, "symmetry": "B2u (∥ b)", "relative_intensity": 8, "raman_active": false, "kinetic_energy": "Cs 65%, Te 25%"}, {"frequency_cm-1": 51, "symmetry": "B2g", "relative_intensity": null, "raman_active": true, "kinetic_energy": "Cs 77%, Te 19%"}, {"frequency_cm-1": 53, "symmetry": "B1g", "relative_intensity": null, "raman_active": true, "kinetic_energy": "Te 48%, Cs 45%"}, {"frequency_cm-1": 54, "symmetry": "B3u (∥ a)", "relative_intensity": 5, "raman_active": false, "kinetic_energy": "Cs 53%, Te 38%"}, {"frequency_cm-1": 55, "symmetry": "B1u (∥ c)", "relative_intensity": 2, "raman_active": false, "kinetic_energy": "Te 56%, Sn 18%, Cs 18%"}, {"frequency_cm-1": 57, "symmetry": "B3g", "relative_intensity": null, "raman_active": true, "kinetic_energy": "Cs 52%, Te 47%"}, {"frequency_cm-1": 58, "symmetry": "B2u (∥ b)", "relative_intensity": 2, "raman_active": false, "kinetic_energy": "Te 65%, Sn 24%"}, {"frequency_cm-1": 59, "symmetry": "B1g", "relative_intensity": null, "raman_active": true, "kinetic_energy": "Cs 52%, Te 39%"}, {"frequency_cm-1": 59, "symmetry": "B2g", "relative_intensity": null, "raman_active": true, "kinetic_energy": "Te 67%, Sn 16%"}, {"frequency_cm-1": 61, "symmetry": "Au", "relative_intensity": null, "raman_active": false, "kinetic_energy": "Cs 97%"}, {"frequency_cm-1": 64, "symmetry": "Au", "relative_intensity": null, "raman_active": false, "kinetic_energy": "Te 97%"}, {"frequency_cm-1": 70, "symmetry": "B2u (∥ b)", "relative_intensity": 4, "raman_active": false, "kinetic_energy": "Te 73%, Cs 21%"}, {"frequency_cm-1": 72, "symmetry": "B2g", "relative_intensity": null, "raman_active": true, "kinetic_energy": "Te 85%"}, {"frequency_cm-1": 76, "symmetry": "Ag", "relative_intensity": null, "raman_active": true, "kinetic_energy": "Te 62%, Cs 38%"}, {"frequency_cm-1": 76, "symmetry": "B1u (∥ c)", "relative_intensity": 4, "raman_active": false, "kinetic_energy": "Te 64%, Cs 28%"}, {"frequency_cm-1": 76, "symmetry": "B1g", "relative_intensity": null, "raman_active": true, "kinetic_energy": "Te 79%, Sn 16%"}, {"frequency_cm-1": 83, "symmetry": "B3u (∥ a)", "relative_intensity": 7, "raman_active": false, "kinetic_energy": "Te 75%"}, {"frequency_cm-1": 84, "symmetry": "B3g", "relative_intensity": null, "raman_active": true, "kinetic_energy": "Te 76%, Sn 16%"}, {"frequency_cm-1": 108, "symmetry": "Au", "relative_intensity": null, "raman_active": false, "kinetic_energy": "Te 99%"}, {"frequency_cm-1": 109, "symmetry": "Ag", "relative_intensity": null, "raman_active": true, "kinetic_energy": "Te 99%"}, {"frequency_cm-1": 136, "symmetry": "Ag", "relative_intensity": null, "raman_active": true, "kinetic_energy": "Te 100%"}, {"frequency_cm-1": 139, "symmetry": "Au", "relative_intensity": null, "raman_active": false, "kinetic_energy": "Te 100%"}, {"frequency_cm-1": 151, "symmetry": "B2u (∥ b)", "relative_intensity": 0, "raman_active": false, "kinetic_energy": "Mn 55%, Te 28%, Sn 17%", "motion": "stretches Mn–Te"}, {"frequency_cm-1": 152, "symmetry": "B2g", "relative_intensity": null, "raman_active": true, "kinetic_energy": "Mn 56%, Te 28%, Sn 16%", "motion": "stretches Mn–Te"}, {"frequency_cm-1": 154, "symmetry": "B1u (∥ c)", "relative_intensity": 0, "raman_active": false, "kinetic_energy": "Mn 53%, Te 30%, Sn 17%", "motion": "stretches Mn–Te"}, {"frequency_cm-1": 155, "symmetry": "B1g", "relative_intensity": null, "raman_active": true, "kinetic_energy": "Mn 50%, Te 32%, Sn 17%", "motion": "stretches Mn–Te"}, {"frequency_cm-1": 162, "symmetry": "B3u (∥ a)", "relative_intensity": 100, "raman_active": false, "kinetic_energy": "Mn 51%, Te 25%, Sn 24%", "motion": "stretches Mn–Te and Sn–Te"}, {"frequency_cm-1": 163, "symmetry": "B3g", "relative_intensity": null, "raman_active": true, "kinetic_energy": "Mn 51%, Te 26%, Sn 24%", "motion": "stretches Mn–Te and Sn–Te"}, {"frequency_cm-1": 192, "symmetry": "B2u (∥ b)", "relative_intensity": 24, "raman_active": false, "kinetic_energy": "Sn 40%, Te 39%, Mn 21%", "motion": "stretches Sn–Te"}, {"frequency_cm-1": 194, "symmetry": "B2g", "relative_intensity": null, "raman_active": true, "kinetic_energy": "Sn 42%, Te 38%, Mn 20%", "motion": "stretches Sn–Te"}, {"frequency_cm-1": 201, "symmetry": "B1u (∥ c)", "relative_intensity": 22, "raman_active": false, "kinetic_energy": "Sn 41%, Te 37%, Mn 22%", "motion": "stretches Sn–Te"}, {"frequency_cm-1": 206, "symmetry": "B1g", "relative_intensity": null, "raman_active": true, "kinetic_energy": "Sn 40%, Te 37%, Mn 23%", "motion": "stretches Sn–Te"}, {"frequency_cm-1": 208, "symmetry": "B3u (∥ a)", "relative_intensity": 1, "raman_active": false, "kinetic_energy": "Sn 39%, Mn 34%, Te 27%", "motion": "stretches Sn–Te and Mn–Te"}, {"frequency_cm-1": 209, "symmetry": "B3g", "relative_intensity": null, "raman_active": true, "kinetic_energy": "Sn 40%, Mn 34%, Te 27%", "motion": "stretches Sn–Te and Mn–Te"}]}, "structure": {"origin_choice": 2, "cell": {"a": 6.768, "b": 14.936, "c": 25.973}, "sites": [["Cs", "16g", 0.125, 0.125, 0.4403], ["Mn", "8a", 0.125, 0.125, 0.125], ["Sn", "8b", 0.125, 0.125, 0.625], ["Te", "32h", 0.1241, 0.2751, 0.9363]], "relaxed_in": "r²SCAN+rVV10", "starting_structure": "a measured one from the Crystallography Open Database"}, "ground_state": {"method": "r²SCAN+rVV10", "program": "dft", "energy_above_hull_meV_per_atom": 4, "magnetic_order": "antiferromagnetic"}, "notes_on_the_results": {"notes": ["HSE06 gave no electronic permittivity. One of its runs stopped before its end. So PBEsol stood in for HSE06, with a U of 3.9 eV on Mn. In our tests PBEsol+U's value was 8 to 34% above HSE06's in seven magnets, and 81% in one with a narrow gap, so it doesn't compare well with another crystal's in HSE06.", "The Born charges, as means over directions and each element's atoms, are 1.34 for Cs, 1.43 for Mn, 2.49 for Sn and −1.65 for Te. A line's dipole needn't follow from the mean Born charges, since their principal values run from 0.88 to 2.50 for Mn, from 1.56 to 3.89 for Sn and from −2.29 to −0.89 for Te."]}, "run_times": {"this_property": ["r²SCAN+rVV10 finite-difference Γ-point phonons with their ground state (32 atoms, 24 k-points, spin-polarised): 43 min on 16 vCPUs (AMD EPYC).", "r²SCAN+rVV10 single point with Berry-phase polarisation, 49 runs (32 atoms, 45 k-points, spin-polarised): 54 s to 3.1 min each on 16 vCPUs (AMD EPYC), summing to 2.1 h.", "HSE06 single point (32 atoms, 12 k-points, spin-polarised): 3.0 min on 16 vCPUs (AMD EPYC).", "HSE06 DFPT permittivity and Born charges with their ground state, unfinished (32 atoms, 12 k-points, spin-polarised): 17 h on 32 vCPUs (AMD EPYC).", "PBEsol+U single point, 2 runs (32 atoms, spin-polarised): 14 s (12 k-points) and 29 s (40 k-points) on 16 vCPUs (AMD EPYC).", "PBEsol+U single point with band energies, 3 runs (32 atoms, 40 k-points, spin-polarised): from 53 s (bands at 15 k-points) to 2.4 min (bands at 78 k-points) on 16 vCPUs (AMD EPYC), summing to 4.5 min.", "PBEsol+U DFPT permittivity and Born charges with their ground state (32 atoms, 24 k-points, 72-point k-mesh for the density and further k-points of its own for the field's response, spin-polarised): 18 min on 32 vCPUs (Intel Xeon).", "Together these used 587 vCPU-hours."]}}